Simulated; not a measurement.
{"formula": "Tl2VBr4Cl2", "space_group": "C2/m", "property": "relaxed structure and formation energy", "method": {"name": "r²SCAN+U+rVV10 (U = 1 eV on V)", "program": "our DFT code", "known_error": "On oxides and halides with a U in our tests, it missed measured formation enthalpies by 0.03 eV per atom and volumes by 2% on average. Its competing phases and elements may have used any of our builds. Put on one zero, their energies agreed within 0.13 meV per atom in nine of ten, but about one magnetic run in fifty ended in another state."}, "notes": ["A learned potential took the relaxation's first steps, and DFT finished it. No distortion of lower symmetry was looked for, except any that an order of spins or orbitals brings, so the crystal may be unstable against one.", "The values with spin–orbit coupling rest on a further run, with no atom moved and the spins started along c. All the others leave it out. In our tests on six compounds, our DFT code and VASP differed by 0.01 eV per atom on average in the coupling's effect on the formation energy.", "The hull is built from a list of measured and predicted phases of these elements, in the same method. Most of those were relaxed by a learned potential and then loosely by DFT, which in a few left the potential's cell as it was.", "The energies of the metals with a U, and of O₂, F₂ and Cl₂, each have a shift that is fitted to measured formation enthalpies.", "The formation energy is relative to hcp Tl, V's fitted energy, solid Br₂ and Cl₂'s fitted energy.", "Our list of phases has no other structure of this formula, so none was compared.", "Its gap is called direct or indirect in the zone of the magnetic cell, which is twice as large as the crystal's primitive cell and folds its bands.", "In our tests on five chlorides and bromides, the gap in r²SCAN with a U was up to 1.5 eV too narrow.", "r²SCAN+U+rVV10 can choose the wrong magnetic order, or give one to a crystal that really has none.", "A U can give moments to a compound with one d electron that really has none, as it does the metal SrVO₃, and VO₂, whose ions really pair."], "caution": "Some of these results are doubtful; see the notes after them.", "values": {"formation_energy_eV_per_atom": -1.019, "energy_above_hull_meV_per_atom": 39, "band_gap_eV": 0.82, "gap_is_direct": false, "least_direct_gap_eV": 0.92, "density_g_per_cm3": 5.67, "volume_Å3_per_atom": 27.69, "magnetic_order": "antiferromagnetic", "kind_of_order_is_decided_in_this_method": false, "net_moment_μB_per_formula_unit": 0.0, "formation_energy_with_spin_orbit_eV_per_atom": -0.978, "band_gap_with_spin_orbit_eV": 0.8, "dimensions_of_bonding": 3, "is_polar": false, "nearest_neighbours_Å": {"V–Cl": 2.23, "V–Br": 2.53, "Tl–Br": 3.3}, "neighbours": {"Tl": "8 Br at 3.30 to 3.72 Å [distorted TlBr₈ cube]", "V": "2 Cl at 2.23 Å (180° apart) and 4 Br at 2.53 Å [VCl₂Br₄ octahedron]", "Br": "1 V at 2.53 Å and 4 Tl at 3.30 to 3.72 Å", "Cl": "1 V at 2.23 Å"}, "shortest_distances_of_other_pairs_Å": {"Tl–Cl": 3.52}, "lowest_mixture_of_other_formulas": [{"formula": "Tl2Br3", "space_group": "C2/c", "share_of_atoms": 0.556, "formation_energy_eV_per_atom": -0.826, "structure_is_from": "the Materials Project"}, {"formula": "VCl3", "space_group": "P-1", "share_of_atoms": 0.296, "formation_energy_eV_per_atom": -1.498, "structure_is_from": "the Materials Project"}, {"formula": "VBr3", "space_group": "P-1", "share_of_atoms": 0.148, "formation_energy_eV_per_atom": -1.048, "structure_is_by_analogy": true}], "energy_above_that_mixture_meV_per_atom": 39}, "structure": {"cell": {"a": 11.654, "b": 7.272, "c": 5.897, "beta": 94.21}, "sites": [["Tl", "4i", 0.3499, 0, 0.7389], ["V", "2a", 0, 0, 0], ["Br", "8j", 0.1046, 0.2479, 0.7969], ["Cl", "4i", 0.1399, 0, 0.2793]], "relaxed_in": "r²SCAN+U+rVV10 (U = 1 eV on V)", "before_relaxation": {"source": "a calculated one from the Alexandria database", "space_group": "C2/m", "cell": {"a": 12.009, "b": 7.436, "c": 6.345, "beta": 97.93}, "sites": [["Tl", "4i", 0.3364, 0, 0.7744], ["V", "2a", 0, 0, 0], ["Br", "8j", 0.0951, 0.2412, 0.8073], ["Cl", "4i", 0.1463, 0, 0.2666]]}}, "notes_on_the_results": {"notes": ["Through its 8 Br, Tl shares faces with 2 Tl, edges with 6 Tl and 3 V, and corners with 4 Tl and 2 V. Through its 4 Br and 2 Cl, V shares edges with 6 Tl, and corners with 4 Tl.", "The crystal's strongest bonds, judged by their lengths, formed layers before its relaxation, and now form a three-dimensional network. A bond that joins them, Tl–Br, has shortened from 4.34 to 3.72 Å.", "The magnetic order is undecided, since the lowest states are too close to rank with confidence.", "The gap depends on the order: in r²SCAN+U+rVV10 and on the same k-points, another state, with a net moment of 1.0 μB per formula unit, has a gap that is 0.15 eV narrower.", "Occupations of the d shells' natural orbitals, out of 1 for each spin, with U = 1 eV on V: V, majority 0.99, 0.45, 0.37, 0.26, 0.25 and minority 0.36, 0.33, 0.17, 0.16, 0.09.", "The electrons with a U may settle in several states, and this is the lowest that a search found in this cell."]}, "run_times": {"relaxation_and_ground_state": ["The learned potential PET-OMat, first guess at the structure, which DFT may not use (9 atoms): 6 s on 4 vCPUs (AMD EPYC).", "Our DFT code, r²SCAN+U+rVV10 single point, 5 runs (9 atoms): from 10 s (72 k-points, light settings) to 21 s (80 k-points, spin-polarised, light settings) on 4 vCPUs (Intel Xeon), summing to 87 s.", "Our DFT code, r²SCAN+U+rVV10 single point, 16 runs (spin-polarised): from 5 s (18 atoms, 36 k-points, light settings) to 26 s (18 atoms, 72 k-points, light settings) on 16 vCPUs, summing to 3.2 min.", "Our DFT code, r²SCAN+U+rVV10 search for the lowest filling of the orbitals, 2 runs (spin-polarised, light settings): 45 s (18 atoms, 9 k-points) and 62 s (9 atoms, 8 k-points) on 4 vCPUs (Intel Xeon).", "Our DFT code, r²SCAN+U+rVV10 relaxation, 5 runs (spin-polarised): from 11 s (9 atoms, 160 k-points, 2 steps) to 30 s (9 atoms, 72 k-points, 8 steps) on 16 vCPUs (Intel Xeon), summing to 1.8 min.", "Our DFT code, r²SCAN+U+rVV10 single point with band energies, 4 runs (18 atoms, spin-polarised): from 11 s (24 k-points, bands at 13 k-points) to 2.3 min (120 k-points, bands at 82 k-points) on 16 vCPUs (Intel Xeon), summing to 4.2 min.", "Our DFT code, r²SCAN+U+rVV10+SOC single point with band energies (18 atoms, 24 k-points, bands at 13 k-points): 44 s on 16 vCPUs (Intel Xeon).", "Together these used 2.9 vCPU-hours."]}}